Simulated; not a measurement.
{"series": "Single impacts of Ar at 25 eV on a rearranged form of amorphous SiO₂ with OH, along the normal", "what_changes": "the aim", "about": "These values are gathered from the members' own records, and the series may have further members that aren't given here. A pair of members is compared in the methods that have both. The methods disagree on it if two put it in opposite orders, each by more than any stated margin, and it's otherwise too close to tell if one is within that margin. Signs are counted likewise. A percentage is null where the mean size is within the margin. Agreement between methods doesn't show that they're right.", "quantities": [{"quantity": "the share of its energy that the projectile takes away, in %", "methods_and_checks": ["Each value is from one trajectory of a neutral atom into a slab at rest, by Born–Oppenheimer dynamics in VASP in the functional that is named. It hasn't been checked against measurements. The periodic cells are small, which can change what leaves and the damage. Such cells were tested against much larger ones with Ar, on a learned potential. Where either cell lost an atom off its top, both lost as many in about 70%. The counts of broken bonds differed by 28% of their mean. Bonds are judged by distance."], "members": [{"member": "a point 0.1 Å from the highest Si atom", "note": "In r²SCAN: The Ar is reflected, and keeps 3.08 eV (12.3% of its energy). Nothing else leaves within 172 fs. Once relaxed, atoms of the slab that have moved by over 1 Å: 1 O and 4 H (the deepest began 1.5 Å beneath the host's top). The furthest move is 7.29 Å. Bonds between its remaining atoms that are broken: 1 Si–O. New ones: 1 Si–O (1.70 Å). Its own record lists a doubt.", "r²SCAN": 12.3, "PBEsol": 11.9, "RPBE": 15.8}, {"member": "point 1 of an evenly scattered sequence", "note": "In r²SCAN: The Ar is reflected, and keeps 2.89 eV (11.6% of its energy). Nothing else leaves within 293 fs. No bond is left broken or new. Its own record lists a doubt.", "r²SCAN": 11.6}]}, {"quantity": "the projectile's greatest depth beneath the host's highest atom, in Å", "methods_and_checks": ["Each value is from one trajectory of a neutral atom into a slab at rest, by Born–Oppenheimer dynamics in VASP in the functional that is named. It hasn't been checked against measurements."], "members": [{"member": "a point 0.1 Å from the highest Si atom", "note": "Its own record lists a doubt.", "r²SCAN": 0.14, "PBEsol": 0.03, "RPBE": 0.06}, {"member": "point 1 of an evenly scattered sequence", "note": "Its own record lists a doubt.", "r²SCAN": 3.45}]}, {"quantity": "the greatest kinetic energy of any of the slab's atoms, in eV", "methods_and_checks": ["Each value is from one trajectory of a neutral atom into a slab at rest, by Born–Oppenheimer dynamics in VASP in the functional that is named. It hasn't been checked against measurements."], "members": [{"member": "a point 0.1 Å from the highest Si atom", "note": "Its own record lists a doubt.", "r²SCAN": 10.87, "PBEsol": 9.52, "RPBE": 9.51}, {"member": "point 1 of an evenly scattered sequence", "note": "Its own record lists a doubt.", "r²SCAN": 6.33}]}, {"quantity": "the potential energy at the step with the greatest force on the projectile, in eV", "methods_and_checks": ["Single points in VASP on structures from one r²SCAN trajectory for each member, counted from the slab at rest and the projectile far away. All the methods share those structures, and what an impact leaves is partly chance, so their agreement doesn't make a jump between members a trend. No such energy has been checked against a measurement."], "members": [{"member": "a point 0.1 Å from the highest Si atom", "note": "Its own record lists a doubt.", "r²SCAN": 7.14, "r²SCAN+rVV10": 7.07, "PBEsol": 6.76, "RPBE": 7.45}, {"member": "point 1 of an evenly scattered sequence", "note": "Its own record lists a doubt.", "r²SCAN": 7.62, "r²SCAN+rVV10": 7.48, "PBEsol": 7.13, "RPBE": 8.17}], "agreement": {"margin": 0.2, "all methods": {"on_each_member's_sign": {"agree": 2, "disagree": 0}, "on_each_pair's_order": {"agree": 1, "disagree": 0}}, "r²SCAN+rVV10 against r²SCAN": {"on_each_member's_sign": {"agree": 2, "disagree": 0}, "on_each_pair's_order": {"agree": 1, "disagree": 0}, "mean_difference": -0.105, "mean_absolute_difference_as_percent_of_the_mean_size": 1.4, "mean_absolute_difference_in_changes_between_members_as_percent_of_their_mean_size": 14.6}, "PBEsol against r²SCAN": {"on_each_member's_sign": {"agree": 2, "disagree": 0}, "on_each_pair's_order": {"agree": 1, "disagree": 0}, "mean_difference": -0.435, "mean_absolute_difference_as_percent_of_the_mean_size": 5.9, "mean_absolute_difference_in_changes_between_members_as_percent_of_their_mean_size": 22.9}, "RPBE against r²SCAN": {"on_each_member's_sign": {"agree": 2, "disagree": 0}, "on_each_pair's_order": {"agree": 1, "disagree": 0}, "mean_difference": 0.43, "mean_absolute_difference_as_percent_of_the_mean_size": 5.8, "mean_absolute_difference_in_changes_between_members_as_percent_of_their_mean_size": 50.0}}}]}